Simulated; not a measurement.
{"property": "core-level binding energies and their shifts (XPS)", "surface": "bare NiSi(010), in the setting Pnma, whose b is the shortest axis", "species": "HfI4 (hafnium tetraiodide), adsorbed whole. Its Hf is bonded to 4 Ni and 3 Si of the surface; 2 of its I are each bonded to 1 Ni of the surface; 1 of its I is bonded to 1 Ni and 1 Si of the surface; 1 of its I is bonded to 1 Si of the surface.", "structure_from": "r²SCAN+rVV10 in our DFT code relaxed it, after a search with a learned potential. It's the lowest structure found in which the adsorbate stays whole, but the search also met a lower product of a reaction. In that functional it lies at -2.99 eV from the clean slab and the free adsorbate.", "series": ["Core levels after adsorption of compounds of Hf on bare NiSi(010), in the setting Pnma, whose b is the shortest axis, changing the ligands", "Core levels after adsorption of the compounds MI4 on bare NiSi(010), in the setting Pnma, whose b is the shortest axis, changing the central atom M", "Core levels after adsorption of HfI4 on bare silicides and aluminides, changing the compound"], "slab": "The slab was cut from the bulk crystal, with 5 atomic layers. The lowest 2 are held at the bulk's places. Here its cell has 40 Ni, 40 Si, Hf and 4 I in all, on 1.13 nm², which makes 0.89 of the added species per nm². This five-layer slab takes a (1×2) distortion of up to 0.5 Å, which is calculated and not a measured one, and an adsorbate can change it. The clean face is metastable, as a rearranged form of a slab of 80 atoms lies about 0.1 eV lower in r²SCAN+rVV10.", "definition": "A binding energy is the energy that takes one electron out of that atom's core shell, with the other electrons relaxed and the nuclei held, as in the main line of an X-ray photoelectron spectrum (XPS). It counts from the Fermi level. For a shift from a gas, the clean face's work function is added. A shift is this line less the other, so that a positive one is a higher binding energy. Its initial-state part is the change in the depth of the shell's Kohn–Sham level without a hole, and its final-state part is the rest, which is negative where the hole is better screened. Satellites, multiplets and vibrations are left out.", "method": "Plane-wave PAW DFT in VASP 6.6.1, in r²SCAN, RPBE and PBEsol, all on that one structure, with a cutoff of 450 eV, real-space projectors, Gaussian smearing of 0.15 eV, a shifted 3×3 mesh, and the Coulomb kernel cut off across the vacuum. The PAW files are Ni, Si_GW, Hf_sv_GW and I. Each energy is the difference of two self-consistent total energies, with and without the hole (ΔSCF). The hole is spherical and has no spin, and the rest of the core is frozen. The runs have no spin. The electron goes to the Fermi level. Our own classical correction, for a charge and its mirror image with the calculated dipole, takes out the repulsion of the hole's periodic images. Charges are Bader's, from critic2, and count the hole's own. They're only a rough guide to a shift, since a hole makes its atom's basin swell, and the border between two atoms of one element moves easily. So a species' gain of Bader electrons overstates what the hole draws from the slab, most of all where its atom is bonded to the surface. A bond here is a distance within about 0.4 Å of the sum of two covalent radii.", "scale": "The calculation gives only differences, so each functional is made to match one measured line of each element, which no shift depends on: Hf 4f7/2 at 14.2 eV from the Fermi level in hafnium (as given by the X-Ray Data Booklet); I 3d5/2 at 627.56 eV in HI gas (as given by Beach, 1985); Ni 2p3/2 at 852.8 eV from the Fermi level in NiAl (as given by Hsu et al., 1988); Si 2p3/2 at 107.1 eV in SiH4 gas (our estimate from the 107.3 eV that Ozaki et al., 2016 give for Si 2p, which we take for the doublet's centre).", "known_errors": "Our lab check was on faces of metals, clean and with atoms or small molecules. r²SCAN missed 19 measured shifts of the substrate's own top atoms by 0.07 eV on average, or 20% of their mean size (RPBE by 0.06 eV and PBEsol by 0.06 eV), and by 0.1 at most, and had the right sign in 15 of the 15 of 0.2 eV or more. It missed 34 binding energies by 0.20 eV on average, or 0.05% (RPBE by 0.26 eV and PBEsol by 0.27 eV), and by 0.7 at most. In a change of those from one species or surface to another it missed by 0.29 eV, or 23% of the changes' mean size. That met our own marks. It had no case like this one, with such a species on this sort of substrate, so these values' errors may be larger. A transition metal's own line in a compound is less sure: r²SCAN missed 6 measured shifts of Ti, Cr, Fe and Co between gases by 0.45 eV on average, or 18% (HSE06 by 0.30 eV). The scale of Hf and Ni is set in a metallic crystal, and carries over to other materials less well. On such scales r²SCAN's binding energies of gases were off from measurements by -0.1 to +0.1 eV for Sn, -1.2 to -0.3 eV for Ti, -1.1 to -0.3 eV for Cr, +0.3 to +0.4 eV for Fe and +0.2 to +0.9 eV for Co (at most 0.3%), and no other element was tested. A distance between such a line and another element's has that error too, and shifts between like compounds should be surer. On the molecules by which we chose the PAW files, r²SCAN's shifts differed on average from those of all-electron PySCF, whose whole core relaxes, by 0.04 eV for Hf (2%; 3 molecules; 0.25 eV in the final-state part alone), 0.05 eV for I (1%; 3 molecules; 0.32 eV in the final-state part alone), 0.08 eV for Ni (8%; 3 molecules; 0.23 eV in the final-state part alone) and 0.18 eV for Si (7%; 6 molecules; 0.11 eV in the final-state part alone). In tests on Al, Cu or Ru, a line moved by 0.02 eV on average and 0.07 at most with the holes twice as far apart, at the same coverage (6 holes, in PBEsol); by 0.01 eV on average and 0.02 at most with a finer k-mesh (6 holes, in PBEsol); by 0.04 eV on average and 0.14 at most with a cutoff of 600 eV and exact projectors (6 holes, in r²SCAN). At the top of a tall species the holes' distance moved one by 0.11 eV. No thicker slab of a metal was tested. No shift of a surface species from a free molecule was checked against measurements, and such a one also has the error of the face's vacuum level. The lines are for this coverage, and include the field of the species in the other cells. In three PBEsol tests outside metals, a quarter of the coverage moved a line by 0.14 to 0.37 eV, or 14 to 27% of the species' change to the vacuum level. A line also depends on its structure: bonds 0.02 Å shorter moved one molecule's Hf 4f by 0.22 eV.", "doubts_on_the_structure": ["It counts as whole, but has 2 Hf–I bonds stretched by over 18%, and so has gone part of the way to a reaction."], "not_calculated": "The lines of 4 further sorts of atom in or beside the species.", "substrate": {"about": "Its own lines are of a hole in a supercell of 96 atoms of the bulk crystal, at the slab's calculated lattice. The scales' crystals have lattices of their own, so even a pure metal's line can differ a little from the one that sets its scale.", "binding_energy_eV": {"Ni 2p3/2": {"r²SCAN": 853.74, "RPBE": 853.68, "PBEsol": 853.66}, "Si 2p3/2": {"r²SCAN": 99.57, "RPBE": 99.68, "PBEsol": 99.77}}, "clean_face's_work_function_eV": {"r²SCAN": 4.72, "RPBE": 4.54, "PBEsol": 4.73}, "work_function_with_the_species_in_r²SCAN_eV": 4.78}, "lines": [{"line": "Hf 4f7/2", "atom": "Hf1", "which_is": "Hf in HfI4, bonded to 4 I, and to 3 Si and 4 Ni of the surface", "atoms_like_it_with_itself": 1, "bond_lengths_ang": {"I": [2.84, 2.95, 3.21, 3.26], "surface Si": [2.62, 2.67, 3.06], "surface Ni": [2.8, 3.12, 3.22, 3.33]}, "height_over_the_clean_face's_outermost_heavy_atom_ang": 1.4, "binding_energy_eV": {"r²SCAN": 15.42, "RPBE": 15.32, "PBEsol": 15.27}, "shifts": [{"from": "free HfI4's Hf bonded to 4 I", "eV": {"r²SCAN": -3.16, "RPBE": -3.06, "PBEsol": -2.95}, "initial-state_part_in_r²SCAN_eV": -0.71, "final-state_part_in_r²SCAN_eV": -2.45}], "in_r²SCAN": {"bader_charge_without_and_with_the_hole_e": [1.69, 1.21], "species'_gain_of_bader_electrons_with_the_hole": 1.31, "correction_for_the_hole's_images_already_included_eV": 0.0}}, {"line": "I 3d5/2", "atom": "I2", "which_is": "I in HfI4, bonded to Hf, and to Si of the surface", "atoms_like_it_with_itself": 1, "bond_lengths_ang": {"Hf": [3.21], "surface Si": [2.64]}, "height_over_the_clean_face's_outermost_heavy_atom_ang": 2.3, "binding_energy_eV": {"r²SCAN": 619.46, "RPBE": 619.52, "PBEsol": 619.53}, "shifts": [{"from": "free HfI4's I bonded to Hf", "eV": {"r²SCAN": -2.12, "RPBE": -2.17, "PBEsol": -2.06}, "initial-state_part_in_r²SCAN_eV": 0.28, "final-state_part_in_r²SCAN_eV": -2.4}], "in_r²SCAN": {"bader_charge_without_and_with_the_hole_e": [-0.46, -0.01], "species'_gain_of_bader_electrons_with_the_hole": 0.69, "correction_for_the_hole's_images_already_included_eV": -0.01}}, {"line": "I 3d5/2", "atom": "I3", "which_is": "I in HfI4, bonded to Hf, and to Ni and Si of the surface", "atoms_like_it_with_itself": 1, "bond_lengths_ang": {"Hf": [3.26], "surface Ni": [2.75], "surface Si": [2.76]}, "height_over_the_clean_face's_outermost_heavy_atom_ang": 2.5, "binding_energy_eV": {"r²SCAN": 619.28, "RPBE": 619.34, "PBEsol": 619.37}, "shifts": [{"from": "free HfI4's I bonded to Hf", "eV": {"r²SCAN": -2.3, "RPBE": -2.35, "PBEsol": -2.22}, "initial-state_part_in_r²SCAN_eV": 0.28, "final-state_part_in_r²SCAN_eV": -2.58}], "in_r²SCAN": {"bader_charge_without_and_with_the_hole_e": [-0.38, 0.01], "species'_gain_of_bader_electrons_with_the_hole": 0.74, "correction_for_the_hole's_images_already_included_eV": 0.0}}, {"line": "I 3d5/2", "atom": "I4", "which_is": "I in HfI4, bonded to Hf, and to Ni of the surface", "atoms_like_it_with_itself": 2, "bond_lengths_ang": {"Hf": [2.95], "surface Ni": [2.76]}, "height_over_the_clean_face's_outermost_heavy_atom_ang": 2.7, "binding_energy_eV": {"r²SCAN": 619.29, "RPBE": 619.38, "PBEsol": 619.39}, "shifts": [{"from": "free HfI4's I bonded to Hf", "eV": {"r²SCAN": -2.29, "RPBE": -2.31, "PBEsol": -2.2}, "initial-state_part_in_r²SCAN_eV": -0.06, "final-state_part_in_r²SCAN_eV": -2.23}], "in_r²SCAN": {"bader_charge_without_and_with_the_hole_e": [-0.46, 0.01], "species'_gain_of_bader_electrons_with_the_hole": 0.7, "correction_for_the_hole's_images_already_included_eV": -0.01}}, {"line": "Ni 2p3/2", "atom": "Ni5", "which_is": "surface Ni bonded to 4 Si, and to I and Hf of the species", "atoms_like_it_with_itself": 1, "bond_lengths_ang": {"Si": [2.27, 2.29, 2.34, 2.36], "species I": [2.62], "species Hf": [2.8]}, "height_over_the_clean_face's_outermost_heavy_atom_ang": 0.3, "binding_energy_eV": {"r²SCAN": 853.1, "RPBE": 853.07, "PBEsol": 853.06}, "shifts": [{"from": "the substrate's own line", "eV": {"r²SCAN": -0.64, "RPBE": -0.61, "PBEsol": -0.6}, "initial-state_part_in_r²SCAN_eV": -0.61, "final-state_part_in_r²SCAN_eV": -0.03}], "in_r²SCAN": {"bader_charge_without_and_with_the_hole_e": [-0.51, -0.12], "correction_for_the_hole's_images_already_included_eV": 0.0}}, {"line": "Si 2p3/2", "atom": "Si6", "which_is": "surface Si bonded to 4 Ni and Si, and to Hf and I of the species", "atoms_like_it_with_itself": 1, "bond_lengths_ang": {"Ni": [2.23, 2.29, 2.31, 2.39], "Si": [2.56], "species Hf": [2.67], "species I": [2.76]}, "height_over_the_clean_face's_outermost_heavy_atom_ang": -0.1, "binding_energy_eV": {"r²SCAN": 99.32, "RPBE": 99.42, "PBEsol": 99.53}, "shifts": [{"from": "the substrate's own line", "eV": {"r²SCAN": -0.25, "RPBE": -0.26, "PBEsol": -0.23}, "initial-state_part_in_r²SCAN_eV": -0.16, "final-state_part_in_r²SCAN_eV": -0.09}], "in_r²SCAN": {"bader_charge_without_and_with_the_hole_e": [0.23, -0.5], "correction_for_the_hole's_images_already_included_eV": 0.0}}, {"line": "Ni 2p3/2", "atom": "Ni7", "which_is": "surface Ni bonded to 6 Si, and to Hf of the species", "atoms_like_it_with_itself": 2, "bond_lengths_ang": {"Si": [2.29, 2.31, 2.35, 2.43, 2.47, 2.52], "species Hf": [3.12]}, "height_over_the_clean_face's_outermost_heavy_atom_ang": -1.4, "binding_energy_eV": {"r²SCAN": 853.33, "RPBE": 853.28, "PBEsol": 853.28}, "shifts": [{"from": "the substrate's own line", "eV": {"r²SCAN": -0.41, "RPBE": -0.4, "PBEsol": -0.39}, "initial-state_part_in_r²SCAN_eV": -0.32, "final-state_part_in_r²SCAN_eV": -0.09}], "in_r²SCAN": {"bader_charge_without_and_with_the_hole_e": [-0.45, -0.06], "correction_for_the_hole's_images_already_included_eV": 0.0}}, {"line": "Si 2p3/2", "atom": "Si8", "which_is": "surface Si bonded to 6 Ni and Si, and to Hf of the species", "atoms_like_it_with_itself": 1, "bond_lengths_ang": {"Ni": [2.28, 2.28, 2.34, 2.34, 2.38, 2.52], "Si": [2.56], "species Hf": [3.06]}, "height_over_the_clean_face's_outermost_heavy_atom_ang": -1.4, "binding_energy_eV": {"r²SCAN": 99.56, "RPBE": 99.67, "PBEsol": 99.76}, "shifts": [{"from": "the substrate's own line", "eV": {"r²SCAN": 0.0, "RPBE": -0.01, "PBEsol": -0.01}, "initial-state_part_in_r²SCAN_eV": -0.01, "final-state_part_in_r²SCAN_eV": 0.01}], "in_r²SCAN": {"bader_charge_without_and_with_the_hole_e": [0.47, -0.37], "correction_for_the_hole's_images_already_included_eV": 0.0}}], "agreement_of_the_functionals": {"shifts_whose_sign_they_agree_on": 7, "shifts_whose_sign_they_disagree_on": 0, "other_shifts_within_0.1_eV_of_zero_in_one_or_more": 1, "their_mean_span": "0.08 eV, or 6% of the shifts' mean size"}, "clean_face's_top_atoms'_binding_energies_in_r²SCAN_eV": ["Si bonded to 4 Ni and Si, 0.0 Å deep: 98.99", "Ni bonded to 4 Si, 0.0 Å deep: 852.90", "Si bonded to 5 Ni, 0.0 Å deep: 99.49", "Ni bonded to 5 Si, 0.1 Å deep: 852.82", "Ni bonded to 6 Si, 1.4 Å deep: 853.49", "Si bonded to 6 Ni and Si, 1.7 Å deep: 99.35", "Ni bonded to 6 Si, 2.0 Å deep: 853.55"], "structure": {"about": "In Å, with z along the outward normal. The atoms with lines are numbered, and the rest of the species and the slab's nearest atoms follow.", "cell_ang": [[10.179, 0.0, 0.0], [0.0, 11.095, 0.0], [0.0, 0.0, 20.0]], "atoms": ["Hf1 0.00 0.00 0.00", "I2 2.96 0.82 0.93", "I3 -2.95 -0.85 1.09", "I4 -1.02 2.45 1.28", "Ni5 1.36 -2.17 -1.13", "Si6 -2.11 -0.58 -1.52", "Ni7 -1.03 1.05 -2.75", "Si8 0.01 -1.24 -2.80", "I 0.87 -2.29 1.44", "Ni -3.73 -2.09 -1.24", "Si 2.28 -3.01 -3.03", "Ni 1.49 0.49 -2.82", "Ni -1.12 -2.75 -1.51", "Ni -3.63 0.49 -2.85", "Si -2.58 2.74 -2.80", "Si 3.00 -0.58 -1.30", "Ni 1.40 -1.58 -4.65", "Si -1.99 -0.06 -4.58", "Si 0.61 -4.38 -1.49", "Ni -1.17 -2.24 -4.61", "Si 0.62 2.15 -1.36", "Si 0.53 1.60 -4.59", "Ni 3.91 -2.76 -1.50", "Ni -1.15 3.58 -1.23", "Ni -1.15 3.11 -4.65", "Si -2.79 -2.98 -3.05", "Si 0.53 -3.68 -4.82", "Si -5.19 -1.18 -2.77", "Ni -1.07 -4.46 -3.37", "Si -0.18 -1.09 -6.33", "Si -0.24 4.51 -3.05", "Ni -1.05 1.11 -6.33"]}, "run_times": ["the ground state of a slab in VASP, in PBEsol and then RPBE and then r²SCAN (85 atoms): 1,435 s on 16 vCPUs (AMD EPYC).", "a core hole of a slab in VASP, in PBEsol and then RPBE and then r²SCAN, 8 runs (85 atoms): 1,414 to 3,750 s each on 16 vCPUs (AMD EPYC, Intel Xeon)."]}